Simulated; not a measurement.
{"formula": "LiBC4N4", "space_group": "P-43m", "property": "effective masses", "method": {"name": "r²SCAN without spin–orbit coupling or phonons, as the bare bands' conductivity masses, averaged over each edge's carriers at 300 K", "program": "The DFT code and BoltzTraP2 26.3.1"}, "notes": ["The distance to the next band is the least at one k-point, among the states within 0.1 eV of the edge.", "The remaining notes are on the crystal's structure and ground state.", "The gap in r²SCAN is typically 20 to 30% too narrow, by our tests."], "caution": "Some of these results are doubtful; see the notes after them.", "structure": {"cell": {"a": 5.491}, "sites": [["Li", "1a", 0, 0, 0], ["B", "1b", 0.5, 0.5, 0.5], ["C", "4e", 0.3334, 0.3334, 0.3334], ["N", "4e", 0.2125, 0.2125, 0.2125]], "relaxed_in": "r²SCAN", "starting_structure": "a measured one from the Crystallography Open Database"}, "values": {"electron_mass_mₑ": 3.4, "electron_density_of_states_mass_mₑ": 8.9, "effective_density_of_conduction_states_at_300_K_per_cm3": 6.7e+20, "conduction_bottom_at": "Γ", "distance_to_the_next_conduction_band_eV": 0.0, "hole_mass_mₑ": 6.8, "hole_density_of_states_mass_mₑ": 21, "effective_density_of_valence_states_at_300_K_per_cm3": 2.4e+21, "valence_top_at": "X", "distance_to_the_next_valence_band_eV": 0.0}, "ground_state": {"method": "r²SCAN", "program": "dft", "energy_above_hull_meV_per_atom": 442, "magnetic_order": "none"}, "notes_on_the_results": {"notes": ["Three bands meet at the conduction bottom, to within 5 meV.", "Two bands meet at the valence top, to within 5 meV."], "on_the_method": {"known_error": "We have no test on bands as narrow as its electrons' and holes', whose masses depend strongly on the functional, and whose real carriers often hop as small polarons."}}, "run_times": {"this_property": ["r²SCAN single point with band energies, 4 runs (10 atoms, 54 k-points): from 6 s (bands at 1 k-point) to 13 s (bands at 106 k-points) on 4 vCPUs (AMD EPYC), summing to 38 s.", "r²SCAN single point with band energies, 2 runs (10 atoms, 54 k-points, bands at 320 k-points): 6 to 15 s each on 16 vCPUs (AMD EPYC).", "BoltzTraP2, band interpolation and Boltzmann transport (10 atoms, 11 bands, 237 irreducible k-points): 9 s on 4 vCPUs (AMD EPYC).", "Together these used 8.7 vCPU-minutes."]}}